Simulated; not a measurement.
{"formula": "Mo2Ga2C", "space_group": "P6_3/mmc", "property": "vacancy", "of": {"defect": "C vacancy", "charge": 0}, "method": {"name": "r²SCAN supercell, relaxed in a fixed cell", "program": "dft", "known_error": "In 25 pure metals the vacancy's energy was 0.3 eV from the measured one on average and up to 1.1 eV off; no alloy or metallic compound was checked, and of magnetic compounds only two oxides, whose O vacancies were 0.3 and 0.9 eV too high."}, "notes": ["It is in a supercell of 90 atoms that repeats every 9.1 Å.", "In the compound the chemical potential of C is at most its element's, and wherever it is lower, the vacancy costs less by as much."], "values": {"formation_energy_with_its_atom_put_in_its_element_eV": 0.98, "the_same_with_no_atom_moved_eV": 1.13, "element_as": "graphite (space group P6_3/mmc)", "change_of_net_moment_muB": 0.0}, "structure": {"cell": {"a": 3.048, "c": 17.96}, "sites": [["Mo", "4f", "1/3", "2/3", 0.0652], ["Ga", "4f", "1/3", "2/3", 0.6817], ["C", "2a", 0, 0, 0]], "relaxed_in": "r²SCAN", "starting_structure": "a calculated one from the Materials Cloud three-dimensional crystals database, as copied in the data set Massive Atomic Diversity"}, "ground_state": {"method": "r²SCAN", "program": "dft", "energy_above_hull_meV_per_atom": 22, "magnetic_order": "none"}, "notes_on_the_results": {"notes": ["Relaxing moves the nearest atoms: 6 Mo by 0.05 Å inwards on average.", "A learned potential (PET-OMat) gave DFT its first guess, and found no other low minimum by pushing the atoms around this vacancy."]}, "run_times": {"this_property": ["The learned potential PET-OMat, relaxations of a supercell with a vacancy (89 atoms, 1 defect position): 45 s on 16 vCPUs (AMD EPYC).", "r²SCAN relaxation in a fixed cell, 2 runs (18 k-points): 39 s (90 atoms, 4 steps) and 48 s (89 atoms, 5 steps) on 16 vCPUs (AMD EPYC).", "r²SCAN single point, 4 runs (89 atoms): from 31 s (18 k-points) to 2.0 min (196 k-points) on 16 vCPUs (AMD EPYC), summing to 4.8 min.", "r²SCAN single point, 2 runs (10 atoms): 9 s (162 k-points) and 27 s (1,764 k-points) on 4 vCPUs (AMD EPYC).", "Together these used 1.9 vCPU-hours.", "Its runs, timed or not, include those on the perfect crystal, but not any shared ones behind its element's energy."]}}